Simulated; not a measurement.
{"formula": "Ra2TeSe", "space_group": "R-3m", "property": "spin–orbit splittings at the band edges", "method": {"name": "r²SCAN with spin–orbit coupling", "program": "dft", "known_error": "In our tests on 11 semiconductors with no atom heavier than tellurium, r²SCAN's split-off energies were typically 5% under the measured ones (in Carrier and Wei, arXiv:cond-mat/0403409), while its gaps are usually too narrow, and its spin splittings have had only one test against measurement (Sakano et al., arXiv:1205.3005)."}, "notes": ["The bands, and so the gap, were made self-consistent with spin–orbit coupling, with no atom moved.", "The crystal has an inversion, which with time reversal keeps every level twofold, so no band's spins are split.", "Coordinates of k are in the reciprocal axes of the conventional cell.", "The remaining notes are on the crystal's structure and ground state.", "Nearly all the compounds of Ra from which the hull is built are copies of like elements' compounds, so a missing competing phase is likelier than usual.", "The gap in r²SCAN+rVV10 is typically 20 to 30% too narrow, by our tests.", "With spin–orbit coupling a gap in r²SCAN+rVV10 is usually too narrow, so it needn't be nearer the real one than the gap without."], "structure": {"cell": {"a": 4.95, "c": 24.321}, "sites": [["Ra", "6c", 0, 0, 0.2451], ["Te", "3a", 0, 0, 0], ["Se", "3b", 0, 0, 0.5]], "relaxed_in": "r²SCAN+rVV10", "starting_structure": "a guess, made by putting other elements into another crystal's structure, with its cell estimated from like compounds, by learned potentials and a fit to DFT's volumes"}, "values": {"r²SCAN_gap_without_the_coupling_eV": 2.27, "r²SCAN_gap_with_the_coupling_eV": 2.03, "valence_top_at": "Γ", "conduction_bottom_at": "zone-boundary point k = (0, 0.5, 1)", "valence_split_off_energy_eV": 0.75, "valence_spin_splitting_meV": 0, "valence_spin_splitting_coefficient_α_eV_Å": 0, "conduction_spin_splitting_meV": 0, "conduction_spin_splitting_coefficient_α_eV_Å": 0}, "ground_state": {"method": "r²SCAN+rVV10", "program": "dft", "energy_above_hull_meV_per_atom": 11, "magnetic_order": "none"}, "notes_on_the_results": {"notes": ["Without the coupling, the valence edge at Γ has three levels within 133 meV. With it, the second pair of levels there lies 105 meV lower than the first, and the third 811 meV lower. That fits one threefold level which the crystal field has split, with a split-off energy of 750 meV, though the levels' orbitals weren't examined.", "Without the coupling, the conduction edge isn't a threefold level that lies clear of the other bands, so it gets no split-off energy."]}, "run_times": {"this_property": ["r²SCAN single point, 2 runs (4 atoms): 7 s (64 k-points) and 17 s (256 k-points) on 4 vCPUs (Intel Xeon).", "r²SCAN single point with band energies, 2 runs (4 atoms, 64 k-points): 8 s (bands at 56 k-points) and 9 s (bands at 22 k-points) on 4 vCPUs.", "r²SCAN+SOC single point with band energies (4 atoms, 64 k-points, with a search for the band edges over many further k-points): 68 s on 16 vCPUs (Intel Xeon).", "Together these used 21 vCPU-minutes."]}}